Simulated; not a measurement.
{"formula": "Li4Ca(BO3)2", "space_group": "Pnnm", "property": "point defect", "of": {"defect": "Li on Ca's site"}, "method": {"name": "HSE06 supercell at one k-point, with the atoms held where r²SCAN left them after a search in PBEsol, and corrected for its size", "program": "VASP 6.6.1, with our DFT code for the band gap and the permittivities, and pydefect 0.10.1 for the correction", "known_error": "This sort of defect wasn't checked systematically, but donors' levels deeper than 0.1 eV were 0.3 eV from measured ones on average, and anion vacancies' 0.5 eV; it binds localised holes less deeply than our study in r²SCAN, by up to 2 eV in the widest gaps."}, "notes": ["Charges from +1 to −1 were calculated, in a supercell of 104 atoms whose images lie 10.6 Å apart. There, at one mean-value k-point, away from Γ, VASP relaxed ten defect structures with PBEsol, and then, with r²SCAN, the best at each charge that the defect held. A relaxation stops, often at its first step in the second functional, once it is predicted to gain under 4 meV more in the first or 8 meV in the second, and that gain is counted. One that runs out of steps may have up to 50 meV left. The size correction (after Kumagai and Oba) uses a static permittivity of 5.6 to 11.6 by axis.", "Only the nearest neighbours are listed, so longer bonds may be left out.", "The remaining notes are on the crystal's structure and ground state.", "The gap in r²SCAN is typically 20 to 30% too narrow, by our tests."], "caution": "Some of these results are doubtful; see the notes after them.", "values": {"host_band_gap_eV": 6.68, "stable_charges": [0, -1], "further_charges_may_be_stable": true, "transition_levels": [{"charges": "0/-1", "above_valence_band_eV": 0.83, "below_conduction_band_eV": 5.85}]}, "structure": {"cell": {"a": 8.055, "b": 9.211, "c": 3.464}, "sites": [["Li", "4g", 0.169, 0.4523, 0], ["Li", "4g", 0.4854, 0.8019, 0], ["Ca", "2a", 0, 0, 0], ["B", "4g", 0.2274, 0.7098, 0], ["O", "4g", 0.0711, 0.6499, 0], ["O", "4g", 0.2526, 0.8584, 0], ["O", "4g", 0.3647, 0.6188, 0]], "relaxed_in": "r²SCAN", "starting_structure": "a calculated one from the Materials Project"}, "ground_state": {"method": "r²SCAN", "program": "our DFT code", "energy_above_hull_meV_per_atom": 0, "magnetic_order": "none"}, "notes_on_the_results": {"notes": ["VASP then ran HSE06 on two of the defect's structures and on the perfect cell, with the atoms held. Those are the states that were stable in r²SCAN or might become so, and the hybrid hasn't tested any other charge. The valence-band top is the perfect cell's highest level, moved by r²SCAN's step from its k-point to the true top, and the gap of 6.7 eV is HSE06's by our DFT code.", "As the Fermi level rises through the gap, the defect's charge goes from 0 to −1. (0/−1) lies 0.83 eV above the valence-band top and 5.85 eV below the conduction-band bottom. No positive state was found to be stable in the gap (but no starting structure put a second hole into the first one's distortion).", "Counting from the valence-band top, the study from r²SCAN's energies, in the same gap, has (0/−1) at 1.86 eV. That study's energy at a charge of 0 isn't plain r²SCAN's, whose self-interaction tends to spread a carrier. The trapped hole's energy is taken from its orbital, as calculated in the same structure without that carrier.", "At a charge of −1, it has 5 O at 2.11 to 2.50 Å, where Ca had 6 O at 2.32 to 2.42 Å (of which 1 O is now 2.71 Å away), and lies 0.3 Å off the site. At a charge of 0, with one unpaired electron and 87% of the atoms' spin on two O, it has 5 O at 2.05 to 2.32 Å, where Ca had 6 O at 2.32 to 2.42 Å (of which 1 O is now 2.93 Å away), and lies 0.4 Å off the site.", "With self-interaction taken out, the study in r²SCAN traps a hole 1.86 eV from the valence-band top, at a charge of 0. Methods can differ by half an eV or more on such a carrier, even on one structure.", "HSE06 often makes so wide a gap too narrow, by a few tenths of an eV or, in the widest, by over 2 eV, so levels may lie further from one edge or both than is given, and one just inside the true gap may be missed."]}, "run_times": {"this_property": ["Our DFT code, r²SCAN single point (26 atoms, 40 k-points): 9 s on 4 vCPUs (Intel Xeon).", "Our DFT code, HSE06 single point with band energies (26 atoms, 24 k-points, bands at 1 k-point): 60 s on 16 vCPUs (Intel Xeon).", "Our DFT code, r²SCAN single point with band energies (26 atoms, 108 k-points, bands at 4 k-points): 11 s on 4 vCPUs (Intel Xeon).", "Our DFT code, r²SCAN DFPT Γ-point phonons, permittivity and Born charges with their ground state (26 atoms, 40 k-points, further k-points of its own for the field's response): 39 s on 16 vCPUs (AMD EPYC).", "pydefect, finite-size charge corrections, 21 runs: 2 to 5 s each on 4 vCPUs, summing to 62 s.", "Its runs, timed or not, include those on the perfect crystal, and the semilocal search for the defect's structures."]}}